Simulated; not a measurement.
{"material": "amorphous Ge₄₈In₁₃Se₂₇Te₁₂", "family": "infrared chalcogenide glasses", "design": {"base": "Ge", "second": "Se", "second_percent": 27, "third": "Te", "third_percent": 12, "fourth": "In", "fourth_percent": 13}, "nominal_atomic_percent": {"Ge": 48.0, "In": 13.0, "Se": 27.0, "Te": 12.0}, "method": "One cell of this glass, which learned potentials quenched from the melt and DFT then relaxed. One cell's values scatter about the glass's. The melts were cooled under a load, which was chosen to bring six trial glasses near their measured densities. So fast a quench leaves more disorder than a real glass has, and the composition may really crystallise or unmix. VASP then calculated the cells in r²SCAN+rVV10 at one k-point, without spin. A learned potential proposes how the ions follow a strain or a field, and directions in which it slides are pinned. That can leave one cell's modulus a fifth too high. The moduli are Voigt's averages, an upper bound. Neighbours are counted within 0.4 Å of the sum of their covalent radii but not across four-membered rings, and their means are over the atoms. The mean bond length averages each kind of bond's median. The formation energy is from the elements' crystals and molecules, with no correction. The electrons' responses are plain r²SCAN's. The spectrum is of independent electrons on a finer mesh, with the empty bands raised by HSE06's shift. Tauc's line is fitted where α is 100,000 to 400,000 per cm. The index is at 1550 nm, from that spectrum alone. The index leaves out the defects' absorption, below the Tauc gap or under 0.25 eV in r²SCAN. A nearly gapless cell's index can be a fifth from the others'.", "check_against_measurements": {"summary": "Against measurements on chalcogenide films and glasses, this method's mean error, and its root-mean-square error in a change, were: density 3% low and 4% (32 cases, and 1 with no value); Young's modulus 14% low and 20% (32 cases); index 7% high and 11% (18 cases); dielectric constant κ 4% high and 24% (8 cases, and 2 with no value); Tauc gap 22% low and 29% (27 cases). Over amorphous materials of all sorts, they were 1% high and 2% for 50 bond lengths, and 1% high and 13% for 53 coordination numbers. Between like materials the Tauc gap did no better than predicting no change. There were too few cases to judge dielectric constant κ. No formation energy or thermal conductivity was compared.", "properties": {"density": {"bar": "met", "least_change_taken_as_resolved": "10%"}, "Young's modulus": {"bar": "missed, with an error in a change of 20%, against a bar of 13% and 44% for predicting no change", "least_change_taken_as_resolved": "22%"}, "refractive index": {"bar": "missed, with an error in a change of 11%, against a bar of 3.5% and 22% for predicting no change", "least_change_taken_as_resolved": "13%"}, "mean bond length": {"bar": "missed, with an error in a change of 2.7% among films, against a bar of 2% and 22% for predicting no change", "least_change_taken_as_resolved": "4%"}, "mean coordination number": {"bar": "missed, with an error in a change of 13% (15% among films), against a bar of 10% and 69% for predicting no change", "least_change_taken_as_resolved": "17%"}}, "failed": {"Tauc gap, between like materials": "an error in a change of 29%, against a bar of 9% and 24% for predicting no change"}}, "atoms_in_the_cell": {"Ge": 46, "In": 12, "Se": 26, "Te": 12}, "density_g_per_cm3": 5.308, "youngs_modulus_gpa": 41.782, "mean_coordination": 3.188, "mean_bond_length_angstrom": 2.579, "formation_energy_ev_per_atom": -0.104, "static_dielectric_constant": 23.445, "refractive_index": 4.332, "tauc_gap_ev": 0.61, "bulk_modulus_gpa": 30.613, "shear_modulus_gpa": 16.417, "electronic_dielectric_constant": 14.504, "hse06_gap_between_levels_at_gamma_ev": 0.964, "failures": [], "structure_from_the_learned_potential": {"cubic_cell_side_angstrom": 13.693, "positions_angstrom": {"Ge": [[6.683, 12.608, 1.045], [7.236, 11.212, 8.959], [6.187, 10.48, 5.407], [7.609, 12.098, 6.635], [10.79, 0.459, 8.574], [4.967, 9.565, 12.58], [1.246, 1.725, 12.22], [1.851, 8.222, 3.926], [5.882, 10.32, 1.015], [2.964, 3.22, 7.037], [4.914, 10.194, 3.252], [0.516, 12.068, 9.994], [10.815, 9.83, 10.848], [8.659, 1.32, 9.632], [11.549, 0.261, 1.901], [5.281, 0.646, 13.622], [8.162, 12.69, 12.799], [12.537, 6.342, 10.046], [1.939, 5.658, 4.096], [13.021, 2.024, 8.76], [1.517, 10.313, 11.597], [5.035, 13.414, 11.303], [9.374, 0.99, 3.108], [2.875, 1.029, 0.37], [1.87, 5.239, 1.583], [6.804, 2.179, 8.219], [3.87, 11.227, 11.152], [12.973, 1.708, 0.129], [10.536, 4.221, 1.254], [7.644, 12.899, 3.354], [8.473, 3.079, 2.084], [0.545, 3.128, 1.708], [10.607, 7.431, 12.253], [6.136, 0.43, 6.573], [3.642, 0.791, 9.569], [9.984, 12.989, 6.491], [0.973, 9.145, 8.016], [12.503, 8.092, 8.199], [0.338, 4.956, 5.888], [7.141, 2.378, 0.121], [8.51, 9.32, 9.914], [7.341, 13.117, 10.528], [0.185, 4.273, 9.635], [12.362, 6.786, 6.177], [1.191, 0.745, 9.937], [11.032, 11.546, 1.324]], "In": [[9.463, 3.177, 11.352], [13.061, 6.868, 1.645], [1.138, 11.731, 2.256], [5.183, 6.856, 1.422], [6.174, 3.923, 4.796], [11.468, 11.276, 5.018], [4.812, 7.228, 8.843], [10.362, 3.59, 7.641], [3.801, 10.933, 6.641], [9.127, 7.846, 3.749], [4.374, 5.307, 11.69], [9.01, 7.886, 7.768]], "Se": [[9.527, 10.907, 3.115], [1.726, 5.259, 8.004], [2.323, 12.42, 0.007], [7.351, 4.296, 12.422], [4.387, 7.896, 3.742], [11.71, 3.606, 12.903], [10.195, 5.712, 10.27], [3.829, 13.672, 7.238], [7.71, 5.092, 3.122], [10.929, 9.796, 7.571], [2.563, 8.471, 6.378], [10.234, 6.582, 0.981], [9.293, 1.029, 13.38], [3.144, 11.686, 3.937], [0.861, 11.5, 7.629], [9.671, 1.472, 5.463], [1.504, 4.093, 11.655], [4.937, 10.334, 9.081], [4.689, 2.946, 9.265], [2.04, 1.444, 2.59], [3.913, 5.077, 5.51], [13.061, 13.126, 3.721], [13.045, 7.14, 12.225], [7.293, 8.403, 1.415], [10.144, 5.987, 6.166], [2.056, 8.457, 9.974]], "Te": [[11.611, 12.551, 10.532], [3.158, 7.895, 13.388], [12.192, 3.835, 3.274], [13.616, 2.344, 6.205], [6.789, 8.0, 11.444], [12.487, 8.527, 4.259], [4.395, 4.201, 1.179], [9.518, 10.485, 13.137], [6.751, 8.015, 6.099], [13.082, 10.0, 0.891], [5.597, 1.28, 4.159], [7.311, 4.523, 7.339]]}}, "structure_relaxed_by_dft": {"cubic_cell_side_angstrom": 13.747, "positions_angstrom": {"Ge": [[6.761, 12.611, 1.071], [7.193, 11.291, 8.977], [6.061, 10.485, 5.508], [7.56, 12.085, 6.623], [10.867, 0.432, 8.408], [4.926, 9.603, 12.649], [1.273, 1.949, 12.257], [1.917, 8.126, 3.902], [5.85, 10.342, 1.052], [2.949, 3.252, 7.144], [4.895, 10.176, 3.308], [0.622, 12.286, 10.048], [10.918, 9.989, 10.876], [8.771, 1.228, 9.591], [11.79, 0.482, 2.369], [5.345, 0.631, 13.695], [8.221, 12.712, 12.854], [12.638, 6.535, 10.126], [1.972, 5.535, 4.134], [12.946, 2.322, 9.145], [1.504, 10.439, 11.621], [5.061, 13.479, 11.356], [9.407, 0.854, 3.204], [2.892, 1.014, 0.223], [1.885, 5.052, 1.603], [6.912, 2.161, 8.18], [3.881, 11.301, 11.198], [12.87, 1.509, 13.568], [10.542, 4.128, 1.107], [7.708, 12.768, 3.403], [8.528, 2.923, 2.055], [0.436, 2.972, 1.481], [10.501, 7.49, 12.311], [6.182, 0.414, 6.567], [3.693, 0.843, 9.611], [9.902, 12.908, 6.529], [1.023, 9.212, 8.023], [12.613, 8.125, 8.151], [0.396, 5.051, 6.015], [7.272, 2.289, 0.024], [8.54, 9.478, 9.999], [7.368, 13.145, 10.576], [0.36, 4.515, 9.751], [12.407, 6.815, 6.141], [1.245, 0.971, 9.975], [11.219, 11.816, 1.432]], "In": [[9.581, 3.223, 11.195], [13.034, 6.82, 1.568], [1.087, 12.202, 2.32], [5.174, 6.855, 1.399], [6.174, 3.797, 4.716], [11.333, 11.11, 5.067], [4.857, 7.294, 8.904], [10.387, 3.492, 7.579], [3.682, 11.025, 6.673], [9.15, 7.775, 3.727], [4.454, 5.309, 11.728], [9.055, 7.95, 7.879]], "Se": [[9.556, 10.847, 3.041], [1.855, 5.45, 8.048], [2.243, 12.492, 13.661], [7.4, 4.195, 12.355], [4.471, 7.823, 3.776], [11.786, 3.667, 12.795], [10.253, 5.884, 10.223], [3.888, 0.026, 7.298], [7.847, 4.958, 3.138], [11.019, 9.859, 7.682], [2.604, 8.455, 6.401], [10.122, 6.484, 0.903], [9.431, 0.99, 13.334], [3.113, 11.655, 3.938], [0.955, 11.584, 7.656], [9.415, 1.41, 5.586], [1.589, 4.38, 11.852], [4.903, 10.369, 9.122], [4.785, 2.977, 9.22], [1.939, 1.282, 2.476], [3.976, 5.017, 5.583], [13.053, 13.001, 4.201], [12.993, 7.333, 12.334], [7.279, 8.427, 1.409], [10.176, 6.035, 6.249], [2.005, 8.51, 10.041]], "Te": [[11.716, 12.652, 10.492], [3.141, 7.853, 13.419], [12.243, 3.798, 3.132], [13.398, 2.58, 6.471], [6.851, 8.112, 11.503], [12.603, 8.506, 4.2], [4.446, 4.156, 1.289], [9.729, 10.634, 13.251], [6.83, 8.015, 6.103], [13.21, 10.163, 1.144], [5.516, 1.163, 4.165], [7.314, 4.509, 7.24]]}}, "run_times": ["melt and quench on a learned NEP in LAMMPS, and an anneal on PET-MAD-S 1.6, 6 runs (96 to 104 atoms): 932 to 1,291 s each on 4 vCPUs (AMD EPYC).", "r²SCAN+rVV10 relaxation in VASP, 6 runs (96 to 104 atoms): 420 to 779 s each on 16 vCPUs (AMD EPYC, Intel Xeon).", "r²SCAN response to a field in VASP, with no result: 85 s on 16 vCPUs (AMD EPYC).", "r²SCAN+rVV10 elastic constants in VASP, 6 runs (96 to 104 atoms): 421 to 919 s each on 16 vCPUs (AMD EPYC, Intel Xeon).", "HSE06 levels in VASP, 4 runs (96 to 104 atoms): 115 to 243 s each on 16 vCPUs (AMD EPYC).", "r²SCAN optical spectrum in VASP, 4 runs (96 to 104 atoms): 368 to 704 s each on 16 vCPUs (AMD EPYC).", "r²SCAN response to a field in VASP, 3 runs (96 to 104 atoms): 2,141 to 2,854 s each on 16 vCPUs (AMD EPYC).", "r²SCAN+rVV10 force constants in VASP, 3 runs (96 to 104 atoms): 541 to 684 s each on 16 vCPUs (AMD EPYC)."]}